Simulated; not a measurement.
{"formula": "Ba6Ca6Mg(CO3)13", "space_group": "R3", "property": "relaxed structure and formation energy", "method": {"name": "r²SCAN", "program": "dft", "known_error": "On oxides and halides in our tests, it missed measured formation enthalpies by 0.07 eV per atom and volumes by 1% on average. Its competing phases and elements may have used any of our builds. Put on one zero, their energies agreed within 0.13 meV per atom in nine of ten, but about one magnetic run in fifty ended in another state."}, "notes": ["The hull is built from a list of measured and predicted phases of these elements, in the same method. Most of those were relaxed by a learned potential and then loosely by DFT, which in a few left the potential's cell as it was.", "A label such as Ba1 counts that element's sites, in the structure's order.", "Our list of phases has no other structure of this formula, so none was compared.", "The relaxed crystal is itself among the listed phases, one from the Materials Project.", "The gap in r²SCAN is typically 20 to 30% too narrow, by our tests."], "values": {"formation_energy_eV_per_atom": -2.426, "energy_above_hull_meV_per_atom": 2, "cohesive_energy_eV_per_atom": 6.06, "band_gap_eV": 5.36, "gap_is_direct": false, "least_direct_gap_eV": 5.39, "density_g_per_cm3": 3.71, "volume_Å3_per_atom": 12.86, "magnetic_order": "none", "dimensions_of_bonding": 3, "is_polar": true, "nearest_neighbours_Å": {"C–O": 1.28, "Mg–O": 2.05, "Ca–O": 2.35, "Ba–O": 2.67}, "neighbours": {"Ba1": "11 O at 2.74 to 3.22 Å [1 more O at 3.78 Å]", "Ba2": "10 O at 2.67 to 3.07 Å", "Ca1 and Ca2": "8 O at 2.35 to 2.81 Å", "Mg": "6 O (3 at 2.05 and 3 at 2.08 Å) [MgO₆ octahedron]", "C1, C2, C3, C4 and C5": "3 O at 1.28 to 1.30 Å", "O1": "1 C at 1.28 Å, 1 Ca at 2.37 Å and 2 Ba at 2.77 and 3.22 Å", "O2 and O11": "1 C at 1.28 Å, 2 Ca (1 at 2.35 to 2.37 and 1 at 2.77 to 2.81 Å) and 1 Ba at 2.94 Å", "O3, O10 and O12": "1 C at 1.28 to 1.29 Å, 1 Ca at 2.39 to 2.47 Å and 2 Ba at 2.71 to 3.07 Å", "O4, O6, O8 and O13": "1 C at 1.29 to 1.30 Å, 2 Ca at 2.39 to 2.57 Å and 1 Ba at 2.79 to 2.90 Å", "O5 and O9": "1 C at 1.29 Å, 1 Mg at 2.05 to 2.08 Å and 2 Ba at 2.78 to 3.01 Å", "O7": "1 C at 1.28 Å and 3 Ba (1 at 2.67, 1 at 2.83 and 1 at 2.84 Å)"}, "shortest_distances_of_other_pairs_Å": {"Ca–C": 2.9, "Ba–C": 3.12, "Ba–Mg": 3.81, "Ca–Ca": 3.82}, "lowest_mixture_of_other_formulas": [{"formula": "BaCa(CO3)2", "space_group": "P2_1/m", "share_of_atoms": 0.769, "formation_energy_eV_per_atom": -2.445, "structure_is_from": "the Materials Project"}, {"formula": "CaMg(CO3)2", "space_group": "R-3", "share_of_atoms": 0.154, "formation_energy_eV_per_atom": -2.328, "structure_is_from": "the Materials Project"}, {"formula": "BaCO3", "space_group": "Pnma", "share_of_atoms": 0.077, "formation_energy_eV_per_atom": -2.45, "structure_is_from": "the Materials Project"}], "energy_above_that_mixture_meV_per_atom": 2}, "measured": ["Measured on Ba6Ca6Mg(CO3)13 (benstonite, R-3): density 3.695 g/cm³ (calculated from X-ray cell).", "Measured on Ba6Ca6Mg(CO3)13 (benstonite, R-3): density 3.596 g/cm³."], "structure": {"cell": {"a": 18.304, "c": 8.646}, "sites": [["Ba", "9b", 0.053, 0.1749, 0], ["Ba", "9b", 0.1812, 0.1267, 0.4033], ["Ca", "9b", -0.0004, 0.579, 0.3449], ["Ca", "9b", 0.0877, 0.3357, 0.393], ["Mg", "3a", 0, 0, 0.6819], ["C", "3a", 0, 0, 0.1645], ["C", "9b", 0.0284, 0.5955, 0.843], ["C", "9b", 0.0515, 0.1807, 0.5534], ["C", "9b", 0.1003, 0.3634, 0.8982], ["C", "9b", 0.1807, 0.1286, 0.8344], ["O", "9b", 0.0028, 0.5188, 0.8794], ["O", "9b", 0.0059, 0.8008, 0.8124], ["O", "9b", 0.0186, 0.7922, 0.1532], ["O", "9b", 0.0214, 0.309, 0.9205], ["O", "9b", 0.0333, 0.103, 0.5381], ["O", "9b", 0.0452, 0.687, 0.153], ["O", "9b", 0.0789, 0.0555, 0.1618], ["O", "9b", 0.0931, 0.5528, 0.1861], ["O", "9b", 0.1046, 0.0675, 0.8184], ["O", "9b", 0.1247, 0.4421, 0.9189], ["O", "9b", 0.1352, 0.4631, 0.2579], ["O", "9b", 0.1529, 0.3391, 0.8652], ["O", "9b", 0.208, 0.4285, 0.5495]], "relaxed_in": "r²SCAN", "before_relaxation": {"source": "a calculated one from the Materials Project", "space_group": "R3", "cell": {"a": 18.534, "c": 8.797}, "sites": [["Ba", "9b", 0.0528, 0.1758, 0], ["Ba", "9b", 0.18, 0.126, 0.4031], ["Ca", "9b", 0.0007, 0.5802, 0.3411], ["Ca", "9b", 0.0872, 0.3345, 0.3888], ["Mg", "3a", 0, 0, 0.6979], ["C", "3a", 0, 0, 0.1729], ["C", "9b", 0.0287, 0.5947, 0.8377], ["C", "9b", 0.052, 0.1809, 0.5573], ["C", "9b", 0.1008, 0.3622, 0.8921], ["C", "9b", 0.1809, 0.1288, 0.8376], ["O", "9b", 0.0034, 0.5178, 0.871], ["O", "9b", 0.0047, 0.8005, 0.8082], ["O", "9b", 0.0189, 0.7927, 0.1495], ["O", "9b", 0.0217, 0.309, 0.9137], ["O", "9b", 0.0348, 0.1034, 0.5547], ["O", "9b", 0.0463, 0.6882, 0.1491], ["O", "9b", 0.0787, 0.0549, 0.1703], ["O", "9b", 0.0941, 0.5536, 0.1831], ["O", "9b", 0.1037, 0.0685, 0.8362], ["O", "9b", 0.1262, 0.441, 0.9142], ["O", "9b", 0.1339, 0.4626, 0.2551], ["O", "9b", 0.1521, 0.3368, 0.8589], ["O", "9b", 0.2071, 0.4275, 0.5461]]}}, "notes_on_the_results": {"notes": ["DFT reaches this structure both by itself and after a learned potential has taken the relaxation's first steps. No distortion of lower symmetry was looked for, except any that an order of spins or orbitals brings, so the crystal may be unstable against one.", "Through its 11 O, Ba1 shares edges with 5 Ba, 4 Ca, 1 Mg and 5 C, and corners with 2 Ca and 1 C. Through its 10 O, Ba2 shares edges with 3 Ba, 4 Ca, 1 Mg and 4 C, and corners with 2 Ba, 2 Ca and 2 C. Through its 8 O, each Ca shares edges with 4 Ba, 3 Ca and 2 C, and corners with 2 Ba and 4 C. Through its 6 O, Mg shares edges with 6 Ba, and corners with 6 C. Through its 3 O, C1 shares edges with 3 Ba, and corners with 3 Ba. Through their 3 O, C2 and C4 each share edges with 2 Ba and 1 Ca, and corners with 1 Ba and 2 Ca. Through their 3 O, C3 and C5 each share edges with 2 Ba and 1 Ca, and corners with 2 Ca and 1 Mg.", "The formation energy is relative to bcc Ba, fcc Ca, hcp Mg, graphite and O₂ molecules.", "No moments survive from a start with parallel spins.", "The band gap is indirect, from the zone-boundary point k = (0, 1, 0.5) to a point near k = (0, 0, 0.6). The least direct gap lies at a point near k = (0, 0, 0.63). Here k is in the reciprocal axes of the conventional cell."]}, "run_times": {"relaxation_and_ground_state": ["The learned potential PET-MAD, first guess at the structure, which DFT may not use (65 atoms): 42 s on 4 vCPUs (AMD EPYC).", "r²SCAN single point, 3 runs (65 atoms): from 29 s (54 k-points) to 35 s (3×3×3 k-mesh, spin-polarised) on 16 vCPUs (AMD EPYC), summing to 99 s.", "r²SCAN relaxation, 2 runs (65 atoms, 3×3×3 k-mesh): 29 s (5 steps) and 35 s (7 steps) on 16 vCPUs (AMD EPYC).", "r²SCAN single point with band energies, 2 runs (65 atoms, 3×3×3 k-mesh): 39 s (bands at 18 k-points) and 48 s (bands at 27 k-points) on 16 vCPUs (AMD EPYC).", "Together these used 69 vCPU-minutes."]}}